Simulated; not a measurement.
{"formula": "GdMnO3", "space_group": "Pnma", "property": "relaxed structure and ground state", "method": {"name": "PBE+U (U = 3.9 eV on Mn)", "program": "dft", "in_general": "The crystal is relaxed with density functional theory in a plane-wave PAW code, using PBE+U, with spin. That is PBE, a GGA functional, with Dudarev's U of 2.4 eV on V, 2.8 eV on Cr, 3.9 eV on Mn, 3.5 eV on Fe, 3.32 eV on Co, 6.2 eV on Ni, 4.38 eV on Mo and 6.2 eV on W. DFT starts from a learned potential's guess (PET-MAD or PET-OMat) where that lies near the starting structure, and from the starting structure too where the guess goes far. A few collinear magnetic orders are tried wherever a moment survives, and the relaxation keeps the starting symmetry unless such an order, or an order of the orbitals, lowers it. All this is at 0 K, for perfectly ordered crystals, without zero-point energy, spin–orbit coupling or long-range dispersion forces. Each U acts on the metal's d orbitals, made orthogonal to its neighbours' orbitals. The values are those that Wang et al. use (2021, Sci. Rep. 11, 15496), but we refitted V's, Cr's and Fe's to measured enthalpies, since theirs act on other orbitals and are too strong on these. With a U the d electrons can settle in several states. So where a magnetic ion's electrons have a choice of orbitals, or a magnet has little or no gap, the DFT code searches for the lowest state within the cell. Where its orbitals have less symmetry than the crystal, the atoms are free to follow.", "caveats": ["The reference energies of O₂, F₂, Cl₂ and each metal with a U, and most values of U, were fitted to measured formation enthalpies, which may have included this crystal's."]}, "caution": "Some of these results are doubtful; see the notes after them.", "structure": {"cell": {"a": 5.952, "b": 7.509, "c": 5.398}, "sites": [["Gd", "4c", 0.0807, 0.25, 0.4832], ["Mn", "4a", 0, 0, 0], ["O", "4c", 0.4614, 0.25, 0.6119], ["O", "8d", 0.1721, 0.5531, 0.7051]], "relaxed_in": "PBE+U (U = 3.9 eV on Mn)", "starting_structure": "a measured one from the Crystallography Open Database", "before_relaxation": {"space_group": "Pnma", "cell": {"a": 5.866, "b": 7.431, "c": 5.318}, "sites": [["Gd", "4c", 0.0807, 0.25, 0.4834], ["Mn", "4a", 0, 0, 0], ["O", "4c", 0.471, 0.25, 0.603], ["O", "8d", 0.1754, 0.5508, 0.7057]]}}, "values": {"volume_Å3_per_atom": 12.06, "density_g_per_cm3": 7.16, "formation_energy_eV_per_atom": -2.894, "band_gap_eV": 0.57, "least_direct_gap_eV": 0.57, "magnetic_order": "ferrimagnetic", "net_spin_moment_μB_per_formula_unit": 3.0, "largest_atomic_spin_moment_μB": 6.79}, "measured": ["Measured at an unlisted temperature: a = 5.866 Å, b = 7.431 Å and c = 5.318 Å (Mori et al., Materials Letters 54, 238, 2002; COD 1531806). The relaxed volume is 4.1% larger. In the measured cell, the relaxed fractional coordinates put every atom within 0.08 Å of its measured place."], "notes_on_the_results": {"notes": ["Relaxed GdMnO₃: space group Pnma, 20 atoms in the primitive cell, 12.06 Å³ per atom, 7.16 g/cm³", "Neighbours: Gd has 8 O at 2.30 to 2.63 Å [1 more O at 3.29 Å]. Mn has 6 O (2 at 1.93, 2 at 1.99 and 2 at 2.28 Å) [MnO₆ octahedron, uneven bonds, angles 85 to 95°]. O1 has 2 Mn at 1.99 Å (142° apart) and 2 Gd at 2.30 and 2.37 Å. O2 has 2 Mn at 1.93 and 2.28 Å and 3 Gd (1 at 2.34, 1 at 2.57 and 1 at 2.63 Å). The shortest Gd–Mn distance is 3.12 Å, Mn–Mn 3.75 Å and Gd–Gd 3.88 Å.", "Formation energy: −2.894 eV per atom, from hcp Gd (space group P6_3/mmc, antiferromagnetic in PBE, unlike the real metal), Mn's fitted energy and O₂'s fitted energy.", "Magnetism: ferrimagnetic, with a net moment of 3.00 μB per formula unit (μ₀M = 0.580 T). Spins are opposed in all of the Gd–Mn pairs at 3.12 Å and in all at 3.25 Å. The pairs of Mn spins that O bridges at over 140° are Mn–O–Mn at 3.75 Å (142°) and 4.02 Å (145°). The moments within atomic spheres, whose radii are about 0.4 of each atom's shortest bond and so grow with it, are Gd 6.79, Mn −3.39, O1 0.04 μB.", "This is the lowest state found from 37 collinear starts. On the structure relaxed from parallel spins, rougher runs with fewer k-points give the states these energies in meV per Gd or Mn atom, by the share of pairs that are opposed: this order (none of Mn–Mn at 3.75 Å, none at 4.02 Å, none of Gd–Gd at 3.88 Å, none at 3.90 Å and all of Gd–Mn at 3.12 Å), −16.9; none of Mn–Mn at 3.75 Å, none at 4.02 Å, half of Gd–Gd at 3.88 Å, half at 3.90 Å and 3/4 of Gd–Mn at 3.12 Å, −13.3; none of Mn–Mn at 3.75 Å, none at 4.02 Å, all of Gd–Gd at 3.88 Å, all at 3.90 Å and half of Gd–Mn at 3.12 Å, −9.7; parallel, 0; all of Mn–Mn at 3.75 Å, all at 4.02 Å, all of Gd–Gd at 3.88 Å, all at 3.90 Å and half of Gd–Mn at 3.12 Å, +17.8. With the full k-points, and relaxed only where that promised a gain, this state lies 16.9 meV per Gd or Mn atom below parallel spins. Relaxing this order promised next to no gain, so its structure is the one to which the parallel start relaxed. The list leaves out further states, from −9.2 up.", "Occupations of the d shells' natural orbitals, out of 1 for each spin, with U = 3.9 eV on Mn: Mn, majority 1.00, 0.99 × 2, 0.97, 0.54 and minority 0.24, 0.13, 0.09, 0.07, 0.05.", "These electrons may settle in several states, and this is the lowest that a search found in this cell.", "Band gap (PBE+U): 0.57 eV, direct, at a point near k = (0, 0, 0.12). Both edges belong to the minority spin. The conduction bands are as low at Γ, to within 0.01 eV. Here k is in the reciprocal axes of the conventional cell."]}, "run_times": {"this_calculation": ["PBE+U single point, 27 runs (20 atoms, spin-polarised): from 7 s (24 k-points, light settings) to 84 s (54 k-points, light settings) on 4 vCPUs (Intel Xeon), summing to 22 min.", "PBE+U single point, 18 runs (spin-polarised): from 8 s to 22 s (both of those: 20 atoms, 54 k-points, light settings) on 16 vCPUs, summing to 4.3 min.", "PBE+U search for the lowest filling of the orbitals, 2 runs (20 atoms, spin-polarised, light settings): 10 s (12 k-points) and 40 s (18 k-points) on 4 vCPUs (Intel Xeon).", "PBE+U relaxation (20 atoms, 72 k-points, spin-polarised, 7 steps): 18 s on 16 vCPUs (AMD EPYC).", "PBE+U single point with band energies, 2 runs (20 atoms, 160 k-points, spin-polarised): 10 s (bands at 19 k-points) and 17 s (bands at 116 k-points) on 16 vCPUs (AMD EPYC).", "Together these used 2.9 vCPU-hours."]}}